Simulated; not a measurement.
{"material": "amorphous Hf₄₈Al₂₅La₁₆Ti₁₁ oxide", "nominal_atomic_percent": {"Al": 8.94, "Hf": 17.17, "La": 5.72, "O": 64.22, "Ti": 3.94}, "how_its_cells_were_made": "The learned potential PET-MAD-S 1.6 cooled 6 melts of about 99 atoms (starting temperature 4100 to 4500 K) at 90 to 99 K/ps, with its pressure corrected to DFT's, to 45% of their starting temperature, and then to 300 K in a few ps. VASP, in r²SCAN+rVV10 without spin, then relaxed each glass's atoms and volume at 0 K. Springs kept the hot anions from pairing. So fast a quench leaves more disorder than a real glass has, and the composition may really crystallise or unmix.", "cell": "Number 1 of 6. One cell's values scatter about the glass's.", "atoms_in_the_cell": {"Al": 9, "Hf": 17, "La": 5, "O": 63, "Ti": 4}, "structure": {"method": "A learned potential's quench, last relaxed in r²SCAN+rVV10 by our DFT code.", "cubic_cell_side_angstrom": 10.647, "positions_angstrom": {"Al": [[6.12, 8.69, 5.92], [1.21, 8.34, 8.96], [1.25, 3.12, 9.55], [4.37, 4.98, 2.71], [7.46, 3.15, 8.89], [4.05, 7.59, 8.78], [1.89, 5.58, 3.83], [8.64, 1.49, 1.6], [9.44, 9.59, 3.05]], "Hf": [[9.56, 4.64, 6.11], [2.23, 5.08, 6.93], [7.21, 7.36, 2.96], [3.07, 10.52, 2.9], [9.58, 8.5, 6.29], [5.52, 2.35, 0.89], [0.77, 2.86, 4.18], [6.72, 8.95, 8.74], [9.74, 4.68, 1.96], [9.85, 0.46, 9.09], [7.37, 3.58, 3.79], [4.22, 7.66, 3.75], [4.24, 0.12, 6.48], [2.36, 8.36, 6.19], [6.14, 0.32, 3.26], [9.74, 5.6, 9.28], [4.19, 2.9, 4.78]], "La": [[3.31, 10.59, 9.95], [1.43, 7.74, 1.42], [6.22, 5.77, 0.05], [7.86, 1.01, 6.29], [6.09, 5.49, 6.81]], "O": [[7.68, 3.8, 5.79], [9.02, 6.5, 6.06], [4.88, 6.0, 9.01], [10.42, 2.07, 5.75], [3.09, 6.28, 2.62], [6.96, 3.39, 10.52], [5.15, 8.63, 9.85], [0.89, 10.01, 9.35], [5.05, 2.01, 6.41], [5.6, 2.44, 3.11], [0.52, 5.89, 2.73], [5.45, 6.54, 2.4], [0.29, 5.05, 7.68], [4.01, 4.27, 6.46], [8.03, 5.58, 3.0], [8.33, 3.17, 2.0], [2.69, 6.58, 5.12], [10.62, 7.41, 9.86], [3.06, 1.24, 7.81], [1.86, 1.96, 0.1], [9.8, 0.57, 2.58], [5.66, 7.77, 7.4], [9.91, 10.47, 7.12], [0.97, 4.75, 5.24], [4.33, 0.73, 1.54], [5.75, 10.48, 7.85], [2.6, 7.92, 10.0], [0.62, 8.07, 7.28], [4.6, 2.03, 9.75], [4.25, 8.81, 5.53], [4.93, 9.28, 2.89], [1.66, 1.28, 3.22], [0.15, 4.28, 10.35], [5.94, 3.58, 8.14], [2.8, 6.81, 7.62], [4.1, 0.84, 4.38], [2.87, 4.02, 3.59], [7.71, 9.37, 3.31], [7.72, 9.03, 6.73], [1.98, 10.38, 5.96], [7.97, 7.14, 9.15], [0.39, 3.06, 2.15], [7.68, 1.56, 4.08], [2.59, 3.82, 8.57], [3.27, 9.18, 7.85], [2.43, 8.7, 3.54], [8.94, 5.88, 0.51], [8.42, 4.5, 8.2], [0.5, 1.99, 8.38], [2.24, 2.44, 5.67], [9.58, 3.95, 4.11], [7.01, 0.88, 1.41], [6.17, 7.37, 4.74], [4.76, 4.18, 1.23], [1.78, 10.22, 1.32], [8.5, 9.61, 9.75], [9.8, 8.49, 1.68], [7.26, 7.86, 1.0], [8.23, 1.65, 8.52], [5.42, 4.58, 4.2], [9.84, 1.4, 0.27], [6.13, 10.36, 5.27], [10.15, 8.93, 4.52]], "Ti": [[8.82, 8.01, 0.1], [0.8, 1.32, 1.44], [4.24, 2.83, 8.1], [1.21, 1.25, 6.73]]}}, "density": {"method": "The volume that VASP's r²SCAN+rVV10 gave after the learned potential's quench.", "known_error": "It was 4% from the measured density (root mean square) in 45 oxide glasses and dense films.", "g_per_cm3": 7.12}, "thermal_conductivity": {"method": "Calculated by the harmonic theory of Allen and Feldman, in r²SCAN+rVV10 without spin, by our plane-wave PAW DFT code. That relaxed the cell's atoms again at its volume, to 0.003 eV/Å, and found its force constants by perturbation theory, at 500 eV and Γ. They were interpolated to 4×4×4 wavevectors, with the long-ranged forces of the Born charges. A mode's diffusivity sums its couplings to the others by the heat flux, and we gave that sum's delta function a Gaussian's standard deviation of 1.2 meV, which is four spacings of the lower half of the modes. The modes have Bose–Einstein statistics, and the structure is frozen at every temperature. Anharmonicity, the long free paths of sound waves, any electrons' heat and a film's interfaces are left out.", "known_error": "It usually reads low, and it failed its check on films. For about 55 bulk oxide glasses at room temperature, it gave a median 0.8 of the measured value, and 0.65 to 1.1 for eight in ten. About a quarter of those were measured as diffusivities, which we multiplied by our own heat capacities. For 19 oxide and nitride films the median was 0.8 too, but that range was 0.5 to 1.6, and it predicted the changes between one laboratory's films no better than assuming none. In–Zn and In–Ga–Zn oxides read 0.45 to 0.75, and no oxide of Hf or Zr could be checked. Other temperatures are nearly unchecked, and the cold values can be much lower still, as Si₃N₄'s was at 100 K.", "at_300_k_w_per_m_k": 0.802, "along_x_y_and_z_at_300_k_w_per_m_k": [0.799, 0.816, 0.791], "by_temperature_w_per_m_k": {"100 K": 0.362, "150 K": 0.517, "200 K": 0.64, "250 K": 0.734, "300 K": 0.802, "400 K": 0.89, "500 K": 0.94, "600 K": 0.97}}, "dielectric_response": {"method": "Perturbation theory in r²SCAN+rVV10 by our DFT code, on a shifted 2×2×2 mesh, with the ions' part from the harmonic modes at Γ. One soft mode can dominate that part in a cell.", "known_error": "These weren't themselves checked against measurements. In 356 oxide cells both constants were a median 2% above those of a method in VASP, whose static constant erred by about 25% against measured oxides. That one was 1.6 to 1.8 times too high for five of nine films with much La or Zr, and only 0.4 to 0.6 of the four highest measured constants, those of Nb₂O₅, SrTa₂O₆, LaLuO₃ and a bismuth borate.", "electronic_dielectric_constant": 4.13, "static_dielectric_constant": 18.5, "mean_born_charges_e": {"Al": 3.02, "Hf": 4.86, "La": 4.19, "O": -2.37, "Ti": 4.68}}, "run_times": ["r²SCAN+rVV10 relaxation, perturbation theory with a field and Allen–Feldman sums in our DFT code (98 atoms): 641 s on 16 vCPUs (AMD EPYC)."]}